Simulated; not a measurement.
{"fragment": "Cl", "formula": "Cl", "covered_by": "(Cp)*, 3 in the cell, or 1.9 a nm²", "abbreviations": {"Cp": "cyclopentadienyl, C5H5"}, "face": "NiSi(111)", "about": "Part of a network of reactions for the thermal atomic layer deposition of NiSi on itself. The slab was cut from the crystal at rev-vdW-DF2's lattice (a = 5.156, b = 3.364, c = 5.600 Å), and is 8.2 Å thick, with its lowest 57% of atoms held and Ni and Si outermost. In rev-vdW-DF2 it had the lowest surface energy, by only 1 to 3%, of 39 endings of 9 low-index faces that aren't polar, each in its smallest cell, at chemical potentials midway between those of the film's equilibria with its two neighbouring solids. In rev-vdW-DF2's tests of this slab with Cl, CO and an adatom, a finer k-mesh than the energies' moved an energy of adsorption by up to 0.01 eV (0.8%), a wider cell (where the site was the same) by 0.009 eV (0.7%), and more held layers by 0.03 eV (2.3%), where the percentages are of those energies' mean size.", "method": "Plane-wave PAW DFT in our DFT code. rev-vdW-DF2 made the structures and vibrations, from starts that learned potentials proposed, and r²SCAN+rVV10, optB88-vdW and RPBE are single points on those structures. optB88-vdW is close kin to rev-vdW-DF2, so their agreement shows little. RPBE has no dispersion, so it binds large fragments too weakly, to the slab and to each other. A star marks what is adsorbed. Energies are electronic, with no zero-point energy unless they say so. PET-MAD ran with D3 dispersion. The slab is Ni56Si64, with its lowest 68 atoms held, in a cell of 1.54 nm² by 25 Å, with a dipole correction. Its k-mesh is 2×2 shifted for structures and 3×3 shifted for energies, which are extrapolated from a Gaussian smearing of 0.2 eV. Each energy had a search for lower electronic states. rev-vdW-DF2's also tested for a magnet, and the other methods have spin only where it found one. In a bond or a structure the slab's atoms are marked (s) and the layer's (l), and z is from the slab's highest atom under the layer alone. Atoms count as bonded within 1.22 times the sum of their covalent radii plus 0.1 Å, and hollows of different stacking aren't told apart. Wavenumbers are with the slab held still, so by the reduced mass the stretch of a bond to one of its atoms is too low, by up to about half where that atom is much the lighter. The layer is held still too, so the stretch of a heavy atom's bond to one of its light atoms can be several times too low. The layer's copies are spectators, and whatever the equation names is added to them. Every structure has that same count, which stay whole on the slab but are arranged anew, and its energy is taken against the layer alone, as its own search arranged it, which needn't be the lowest way. What is added can squeeze the spectators into the rest of a small cell, which can cost more than on a wide face at this coverage. Only a metal atom that is added, bare or in a complex, may bond to spectators, and not if one of its ligands is their like. Any other bond to one counts as another species, and so as another step. Whether such a layer would form, or last at a process's temperature, isn't tested here.", "the_layer_alone_in_rev-vdW-DF2": {"copies_by_their_bonds": {"C to 1 Si (×3)": 3}}, "known_errors": ["Against 9 binding energies of H, O and small molecules on Ru, Rh and Ir, derived from measurements, the mean absolute error was 0.33 eV (29% of the mean size) in rev-vdW-DF2, 0.49 (43%) in r²SCAN+rVV10, 0.33 (29%) in optB88-vdW and 0.29 (25%) in RPBE. In rev-vdW-DF2, all of them were too strong. RPBE's error is mostly that of NH₃ and two alkanes, which it binds too weakly or not at all. In rev-vdW-DF2, 7 differences between them of over 0.2 eV (0.61 on average) were 25% off, and 100% had the right sign. So rev-vdW-DF2 missed our pass mark (0.2 eV and 25%, with differences under 50% off and 85% right in sign). Trends between faces are barely tested. No measured case had a halogen, a precursor or a large ligand, or was on Mo or a compound.", "That check is of clean faces. Among spectators only two values were checked, water's binding among O on Ru and CO's barrier to burning among O on Rh (with 0.44 of a layer, against the measured 0.5), and the mean absolute error was 0.18 eV (20% of the mean size) in rev-vdW-DF2, 0.33 (37%) in r²SCAN+rVV10, 0.18 (21%) in optB88-vdW and 0.27 (30%) in RPBE. These are too few for a pass.", "A lower arrangement may exist. A fragment that is no step's reactant has seldom had such a start.", "Of 161 random states and tops on covered faces, a search twice as long from another seed found one lower by over 0.1 eV for 29 (18%), by 1.12 eV at most, and only a higher one for 25. It found one for 1 of the 2 that had none.", "In 14 random cases with no spin in the narrower cells, VASP's r²SCAN+rVV10 gave the saddles' heights over their two ends within 0.008 eV of this program's on average (1.0% of their mean size), and 0.04 eV at worst."], "search": "The learned potential PET-MAD relaxed 120 starts, and then 64 changes to the lowest. Some were set aside, as it bonded to a spectator (3 starts). Another learned potential relaxed the lowest again. DFT relaxed 3 of the proposed structures.", "reaction": "Cl(g) → Cl*", "its_energy_eV": {"covered": {"rev-vdW-DF2": -3.97, "r²SCAN+rVV10": -4.12, "optB88-vdW": -3.96, "RPBE": -3.54, "range": "0.58 eV, 15% of their mean size (0.16 eV without RPBE)", "signs": "agree"}, "clean": {"rev-vdW-DF2": -3.84, "r²SCAN+rVV10": -3.98, "optB88-vdW": -3.82, "RPBE": -3.45}}, "rise_from_the_clean_face_eV": {"rev-vdW-DF2": -0.13, "r²SCAN+rVV10": -0.14, "optB88-vdW": -0.14, "RPBE": -0.09, "range": "0.05 eV, 40% of their mean size (0.01 eV without RPBE)", "signs": "agree"}, "in_rev-vdW-DF2": {"bonded": "Cl to 1 Si", "bonded_on_the_clean_face": "Cl to 1 Si", "bonds_to_the_slab_Å": {"Cl1–Si(s)": [2.13]}, "bader_charge_e": -0.76, "work_function_eV": {"the_layer_alone": 3.72, "with_it": 3.87}, "to_the_nearest_spectators_Å": ["Cl1–H(l) 3.08", "Cl1–H(l) 4.01", "Cl1–H(l) 4.78"], "structure_Å": "Cl1 0.00 0.00 2.06; Si(s) 0.26 -0.47 -0.01; H(l) 1.91 2.41 2.06; H(l) -1.16 3.81 2.44; H(l) 3.13 -3.61 2.07"}, "notes": ["Some of the clean face's values are from a cell of another width."], "run_times": ["a search for a fragment's layers with the learned potential PET-MAD (200 atoms): 3,803 s on 16 vCPUs (AMD EPYC).", "anneals by molecular dynamics, and relaxations with a learned potential, and not DFT (150 atoms): 98 s on one shared H100.", "relaxations with a learned potential, and not DFT, 2 runs (150 to 151 atoms): 2 to 3 s each on one shared H100.", "rev-vdW-DF2 relaxation of a slab in our DFT code, 7 runs (150 to 151 atoms): 101 to 226 s each on 16 vCPUs (AMD EPYC, Intel Xeon).", "rev-vdW-DF2 single point on a slab in our DFT code, with a search for lower electronic states, 4 runs (150 to 151 atoms): 44 to 1,449 s each on 16 vCPUs (AMD EPYC, Intel Xeon).", "a search for a fragment's poses with the learned potential PET-MAD (121 atoms): 130 s on 16 vCPUs (AMD EPYC).", "a search for a fragment's poses among spectators with the learned potential PET-MAD (151 atoms): 872 s on 16 vCPUs (Intel Xeon).", "r²SCAN+rVV10 single point on a slab in our DFT code, with a search for lower electronic states, 2 runs (150 to 151 atoms): 278 to 941 s each on 16 vCPUs (AMD EPYC, Intel Xeon).", "optB88-vdW single point on a slab in our DFT code, with a search for lower electronic states, 2 runs (150 to 151 atoms): 88 to 192 s each on 16 vCPUs (AMD EPYC, Intel Xeon).", "RPBE single point on a slab in our DFT code, with a search for lower electronic states, 2 runs (150 to 151 atoms): 88 to 289 s each on 16 vCPUs (Intel Xeon).", "rev-vdW-DF2 force constants of an adsorbate by finite differences in our DFT code (151 atoms): 319 s on 16 vCPUs (Intel Xeon)."]}